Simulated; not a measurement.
{"formula": "SrMgGe", "space_group": "Pnma", "property": "point defect", "of": {"defect": "Ge vacancy"}, "method": {"name": "r²SCAN supercell at one k-point, searched from several starting structures in PBEsol, corrected for its size, and set against HSE06's band edges", "program": "VASP 6.6.1, with our DFT code for the band edges and the permittivity, and pydefect 0.10.1 for the correction", "known_error": "Seven anion vacancies' levels were 0.6 eV from measured ones on average; formation energies were 0.5 eV off for Schottky and Frenkel pairs, nearly all in halides, and a like calculation of neutral oxygen vacancies was 0.8 eV off."}, "notes": ["Charges from +4 to −2 were calculated, in a supercell of 48 atoms whose images lie 11.6 Å apart. There, at one mean-value k-point, away from Γ, VASP relaxed 14 defect structures with PBEsol, and then, with r²SCAN, the best at each charge that the defect held. A relaxation stops, often at its first step in the second functional, once it is predicted to gain under 4 meV more in the first or 8 meV in the second, and that gain is counted. One that runs out of steps may have up to 50 meV left. The size correction (after Kumagai and Oba) uses a static permittivity of 23 to 31 by axis, from our DFT code's perturbation theory with r²SCAN. That functional gives this crystal a direct gap of only 0.32 eV, so the permittivity is a rough one, from a coarse k-mesh that avoids the points of high symmetry.", "Aligned by the mean electrostatic potential, HSE06's valence-band top lies 0.12 eV below r²SCAN's, and its conduction-band bottom 0.02 eV below r²SCAN's, whose gap is 0.30 eV with the supercell's settings. Unless it is said below, a deep level stays put while those edges move, so its depth changes by that edge's shift.", "The remaining notes are on the crystal's structure and ground state.", "A real form can lie above another if it is made at high pressure or temperature. DFT can also misrank two forms, as r²SCAN puts rutile above anatase, and hcp Co above bcc."], "caution": "Some of these results are doubtful; see the notes after them.", "structure": {"cell": {"a": 7.842, "b": 4.605, "c": 8.567}, "sites": [["Sr", "4c", 0.0151, 0.25, 0.1834], ["Mg", "4c", 0.1413, 0.25, 0.5629], ["Ge", "4c", 0.2803, 0.25, 0.8914]], "relaxed_in": "r²SCAN", "starting_structure": "a calculated one from the Materials Project"}, "values": {"host_band_gap_eV": 0.39, "stable_charges": [2, 1, 0], "transition_levels": [{"charges": "+2/+1", "above_valence_band_eV": 0.1, "below_conduction_band_eV": 0.29}, {"charges": "+1/0", "above_valence_band_eV": 0.34, "below_conduction_band_eV": 0.06}], "formation_energy_with_fermi_level_at_valence_band_top_eV": {"+2": 0.98, "+1": 1.09, "0": 1.42}, "formation_energy_with_fermi_level_in_mid_gap_eV": 1.28, "growth_for_these_energies": {"favours_the_defect": "most", "chemical_potentials_from_elements_at_0_K_eV": {"Ge": -1.64}, "in_equilibrium_with": ["solid Sr₂Ge from the Materials Project", "solid SrMg₂ from the Materials Project"]}, "opposite_growth": {"chemical_potentials_from_elements_at_0_K_eV": {"Ge": -0.3}, "in_equilibrium_with": ["solid SrGe from the Materials Project", "solid SrMg₂Ge₂ (structure by analogy)"], "adds_to_formation_energy_eV": 1.34}, "unpaired_electrons": {"+2": 0, "+1": 1, "0": null}}, "ground_state": {"method": "r²SCAN", "program": "our DFT code", "energy_above_hull_meV_per_atom": 11, "magnetic_order": "none"}, "notes_on_the_results": {"notes": ["At a charge of 0 the electron has a wide orbital made of the band's own states, so that electron's energy is counted from the conduction-band bottom, and moves with it from r²SCAN to HSE06.", "At a charge of +2, its 4 nearest Mg (at first 2.80 to 3.02 Å away) move about 0.1 Å outwards, and its 5 nearest Sr (at first 3.25 to 3.33 Å away) move about 0.05 Å outwards. At a charge of +1, with one unpaired electron and 34% of the atoms' spin on two Mg and two Sr, its 4 nearest Mg (at first 2.80 to 3.02 Å away) move about 0.1 Å outwards, and its 5 nearest Sr (at first 3.25 to 3.33 Å away) move by under 0.05 Å on average. At a charge of 0, with two unpaired electrons and 49% of the atoms' spin on four Sr and three Mg, its 4 nearest Mg (at first 2.80 to 3.02 Å away) move about 0.05 Å outwards, and its 5 nearest Sr (at first 3.25 to 3.33 Å away) move by under 0.05 Å on average.", "The spin isn't settled, since with no unpaired electrons the charge of 0 lies only about 0.12 eV higher than with two. That near the valence-band top, and at so high a charge, (+2/+1) may not lie in the gap at all, given the error of the correction for the cell's size.", "With the Fermi level at the valence-band top, the formation energy is 2.03 eV at a charge of −1 and 2.77 eV at −2. By these runs those charges are never stable, and in a larger cell the defect may not keep them.", "The level (+2/+1) lies inside r²SCAN's own valence band, and would leave the gap if it moved with that edge to HSE06's. The charge +1 is stable by only 0.11 eV, which is within this method's error, so it may not be stable at all. Each charge's spin was chosen at a k-point that splits degenerate levels, and in PBEsol unless another came close there, so a higher one may be the true one.", "The remaining notes are on the crystal's structure and ground state.", "The crystal lies 11 meV per atom above another structure of this formula, one built by analogy with a form of BaMgGe, in space group P4/nmm.", "In r²SCAN, a gap as narrow as this crystal's is often half the real one, or less."]}, "run_times": {"this_property": ["Our DFT code, r²SCAN single point (12 atoms, 45 k-points): 9 s on 4 vCPUs (AMD EPYC).", "Our DFT code, HSE06 single point with band energies (12 atoms, 54 k-points, bands at 4 k-points): 85 s on 16 vCPUs (AMD EPYC).", "Our DFT code, r²SCAN single point with band energies (12 atoms, 72 k-points, bands at 4 k-points): 10 s on 4 vCPUs (AMD EPYC).", "Our DFT code, r²SCAN DFPT permittivity and Born charges with their ground state (12 atoms, 45 k-points): 1.7 min on 16 vCPUs (AMD EPYC).", "Our DFT code, r²SCAN DFPT Γ-point phonons with their ground state (12 atoms, 45 k-points): 11 min on 16 vCPUs (AMD EPYC).", "pydefect, finite-size charge corrections, 15 runs: 2 to 3 s each on 4 vCPUs (Intel Xeon), summing to 35 s.", "Its runs, timed or not, include those on the perfect crystal, and any on an element, but not those behind its hull of competing phases."]}}